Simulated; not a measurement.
{"defect": "a vacancy of C", "place": "6.9 Å into the 4H-SiC from interface 1, 4H-SiC(11-20) under SiO₂", "stack": "SiO₂ on 4H-SiC(11-20)", "series": ["the C vacancy in a stack of SiO₂ on 4H-SiC(11-20), by its depth at interface 1, 4H-SiC(11-20) under SiO₂"], "model": "The clean cell has 247 atoms and is 10.7 × 10.1 Å in the plane. It repeats 15 Å of 4H-SiC and 11 Å of amorphous SiO₂, with no vacuum. In the plane the 4H-SiC has r²SCAN's lattice constant (a = 3.078 Å). The film is one small, fully bonded network of about 2.2 g/cm³, which stands in for the glass. Interface 1 has seven Si–O, four C–Si and three C–O bonds to the film. Interface 2 has seven Si–O, five C–Si and two C–O bonds to the film. The cell is one of 48 networks that were annealed by switching bonds under a model of springs, with four H atoms on chosen sorts of site. The learned potential PET-MAD relaxed the lowest, and r²SCAN chose among eight for a low energy, a clean gap, a small field in the channel and a usual density. The cell was aged until 47 anneals and pushes with PET-MAD proposed nothing that r²SCAN put 0.01 eV lower. r²SCAN then relaxed its atoms and its period. A real interface has many local structures, and this is only one.", "method": "Plane-wave PAW DFT in our DFT code, with waves that fade out about a cutoff of 510 eV and end at 561, the one k-point (¼, ¼, ¼) and 0.01 eV of Gaussian smearing. The meta-GGA r²SCAN and the screened hybrid HSE06 each relaxed all the atoms, at a fixed lattice. The learned potential PET-MAD, which knows no charge, relaxed 78 starts near this site and proposed 32 forms. Rough neutral single points, and then the relaxed states' orbitals, suggested which charges could be stable with the Fermi level between about -0.2 and 3.4 eV on HSE06's scale below. No charge past ±4 was tried, nor past ±2 in a cell that differs from the clean one only by an O atom or an added H. r²SCAN relaxed the likeliest forms, and some that were built by rule, with the charge +4, +3, +2, +1, 0, −1, −2, −3 or −4. In each charge that it held, it also relaxed any new form among the lowest two that another learned potential found from those forms and 32 or more distortions. That search had two rounds, whose starts and forms are counted together, repeats included. The second had more and other distortions, and handed up to twice as many forms to r²SCAN. HSE06 relaxed the lowest of them and further starts, with the charge +2, +1, 0, −1 or −2. Each charge's lowest state was then solved again, in every functional, with a free spin and a search for lower electronic states. A charge counts only if it stays at the defect. Its periodic images are removed by this study's own solution of Komsa and Pasquarello's model, with a Gaussian charge and a fitted dipole between layers of calculated permittivity, lined up at the far atoms. As a check, HSE06 relaxed each state again in a cell of twice the area, without that search. A layer's band edges are calculated apart, in the same functional on a k-mesh, and lined up by the potential at its inner atoms. They are the bulk material's, and lack a thin layer's confinement, though a monolayer's are those of the lone sheet. A crystal's have r²SCAN's shift from spin–orbit coupling, which nothing else has, and a glass's lie in the tails of its bands. No energy has vibrations or temperature.", "known_errors": "Against 10 measured levels of dangling bonds at Si and SiC under SiO₂, HSE06 was 0.58 eV off on average (28% of the gap). That failed our check, as it did no better between like cases than predicting no change. On Si its +1/0 levels were on average 0.31 eV too low (28%), and its 0/−1 levels 0.13 eV too high (12%). On SiC those of a C adatom over a second-layer C, which may not be the measured centre, were 2.01 eV too high (62%). On the hollow site, which was tried afterwards, its +1/0 level was 0.43 eV too low (13%), and its 0/−1 level 0.92 eV too high (28%). Against 46 measured levels of main-group defects in bulk crystals, placed in the middle of such stacks' channels, HSE06 gave a value for 43, and was 0.13 eV off on average (7% of the gap). That missed our marks, but beat predicting no change between like cases. Against 24 measured levels of transition metals placed likewise, HSE06 was 0.18 eV off on average (13% of the gap). That passed our check. Against 9 measured levels in insulators, which are less surely assigned, HSE06 gave a value for 7, and was 0.54 eV off on average (8% of the insulator's calculated gap), mostly too low. That missed our marks, but beat predicting no change between like cases. Against 36 measured valence offsets at insulators, HSE06 was 0.73 eV off on average (36% of their size), mostly too low. That missed our marks, but beat predicting no change between like cases. HSE06's isotropic hyperfine couplings were a median of 22% from 9 measured ones. That missed our marks, but beat predicting no change between like cases. A 4×4 k-mesh moved r²SCAN's formation energies of seven defects by up to 0.03 eV (about 1%) in a stack on Si that is 12 Å wide, and a Si vacancy's by 0.18 eV (about 5%) in one of 11 Å. The search for forms had one round unless the method says two, and it can miss a lower one, above all in a glass. After one round, a harder search put some charge over 0.1 eV lower in r²SCAN in 18 of 70 random defects, by 0.55 eV on average (19% of those formation energies) and up to 1.3. After two, a third round did so in 8 of 50 others, by 0.47 eV on average (23% of those formation energies) and up to 1.0. A state with fewer than two unpaired electrons had our DFT code's light search for lower electronic states, and its standard one lowered none of 180 such states. In 139 defects, VASP's r²SCAN levels on the same structures differed by 0.02 eV on average (0.8% of the first layer's HSE06 gap).", "conventions": "Edges, levels and orbitals count from each functional's own valence edge of 4H-SiC, where that layer comes nearest to the defect. A formation energy has the Fermi level there, and exchanges atoms with graphite. A solid element has its r²SCAN structure, a dense k-mesh, and no spin unless it's Cr, Mn, Fe, Co or Ni. Atoms keep their numbers in the clean stack. The near atoms' places count from the defect's centre, with z across the layers. Each is at its periodic image nearest that, so a bond may cross the cell's edge. An IAO charge is an atom's charge in our DFT code's intrinsic atomic orbitals. A distortion includes any shift of whole layers against each other, which so small a cell can exaggerate.", "the_site_in_the_clean_stack_in_HSE06": {"atoms": [{"atom": "C90", "bonds_angstrom": ["Si 1.884", "Si 1.885", "Si 1.888", "Si 1.889"], "bond_angles_degrees": [109.3, 109.3, 109.3, 109.5, 109.7, 109.8], "iao_charge": -1.05}], "distances_between_its_neighbours_angstrom": [3.07, 3.08, 3.08, 3.08, 3.09, 3.09]}, "band_edges_eV": {"HSE06": {"4H-SiC": {"valence": 0.0, "conduction": 3.13}, "amorphous SiO₂": {"valence": -2.38, "conduction": 5.09}}, "HISS": {"4H-SiC": {"valence": 0.0, "conduction": 3.67}, "amorphous SiO₂": {"valence": -2.7, "conduction": 5.84}}, "TASK": {"4H-SiC": {"valence": 0.0, "conduction": 2.96}, "amorphous SiO₂": {"valence": -2.2, "conduction": 6.3}}, "r²SCAN": {"4H-SiC": {"valence": 0.0, "conduction": 2.6}, "amorphous SiO₂": {"valence": -1.98, "conduction": 4.39}}, "G₀W₀ from HSE06, in the bulk crystal, on HSE06's scale, with no like correction to the defect's levels": {"known_error": "G₀W₀'s edges aren't shown to be better than the hybrids'. It has no vertex terms or vibrations, its gap of Si is 1.41 eV, or 26% over the 1.12 measured at room temperature, and a start from r²SCAN made seven crystals' gaps 6 to 15% narrower.", "4H-SiC": {"valence": -0.68, "conduction": 3.01}}}, "lowest held charges as the Fermi level rises through the gap of 4H-SiC": {"HSE06": ["+2", "+1", "0", "−2"], "HISS": ["+2", "+1", "0", "−2"], "TASK": ["+2", "+1", "0", "−2"], "r²SCAN": ["+2", "+1", "0", "−2"]}, "charge_transition_levels": [{"charges": "+2/+1", "eV": {"HSE06": 1.56, "HISS": 1.91, "TASK": 1.31, "r²SCAN": 1.14}, "against 4H-SiC": {"in the gap": ["HSE06", "HISS", "TASK", "r²SCAN"]}, "in_HSE06": {"both_charges_can_be_the_lowest": true, "mass_weighted_distortion_angstrom_root_u": 2.2, "from the edges of 4H-SiC, eV": {"over_valence": 1.56, "under_conduction": 1.57}, "from the edges of amorphous SiO₂, eV": {"over_valence": 3.94, "under_conduction": 3.53}, "at the fixed atoms of charge +2": {"vertical_level_eV": 2.13, "relaxation_energy_eV": 0.57}, "at the fixed atoms of charge +1": {"vertical_level_eV": 0.9, "relaxation_energy_eV": 0.66}, "eV in a cell of twice the area": 1.57}}, {"charges": "+1/0", "eV": {"HSE06": 1.62, "HISS": 2.0, "TASK": 1.35, "r²SCAN": 1.34}, "against 4H-SiC": {"in the gap": ["HSE06", "HISS", "TASK", "r²SCAN"]}, "in_HSE06": {"both_charges_can_be_the_lowest": true, "mass_weighted_distortion_angstrom_root_u": 2.4, "from the edges of 4H-SiC, eV": {"over_valence": 1.62, "under_conduction": 1.51}, "from the edges of amorphous SiO₂, eV": {"over_valence": 4.0, "under_conduction": 3.47}, "at the fixed atoms of charge +1": {"vertical_level_eV": 2.31, "relaxation_energy_eV": 0.69}, "at the fixed atoms of charge 0": {"vertical_level_eV": 0.9, "relaxation_energy_eV": 0.73}, "eV in a cell of twice the area": 1.64}}, {"charges": "0/−1", "eV": {"HSE06": 2.82, "HISS": 3.22, "TASK": 2.62, "r²SCAN": 2.35}, "against 4H-SiC": {"in the gap": ["HSE06", "HISS", "TASK", "r²SCAN"]}, "in_HSE06": {"both_charges_can_be_the_lowest": false, "from the edges of 4H-SiC, eV": {"over_valence": 2.82, "under_conduction": 0.32}, "from the edges of amorphous SiO₂, eV": {"over_valence": 5.2, "under_conduction": 2.28}, "at the fixed atoms of charge 0": {"vertical_level_eV": 3.34, "relaxation_energy_eV": 0.53}, "at the fixed atoms of charge −1": {"vertical_level_eV": 2.14, "relaxation_energy_eV": 0.68}, "eV in a cell of twice the area": 2.79}}, {"charges": "0/−2", "eV": {"HSE06": 2.75, "HISS": 3.13, "TASK": 2.48, "r²SCAN": 2.33}, "against 4H-SiC": {"in the gap": ["HSE06", "HISS", "TASK", "r²SCAN"]}, "in_HSE06": {"both_charges_can_be_the_lowest": true, "mass_weighted_distortion_angstrom_root_u": 6.5, "note": "The two charges differ in their bonds, so the distortion and any relaxation energy include that rebonding, which may have a barrier.", "from the edges of 4H-SiC, eV": {"over_valence": 2.75, "under_conduction": 0.39}, "from the edges of amorphous SiO₂, eV": {"over_valence": 5.13, "under_conduction": 2.35}, "eV in a cell of twice the area": 2.75}}, {"charges": "−1/−2", "eV": {"HSE06": 2.68, "HISS": 3.04, "TASK": 2.35, "r²SCAN": 2.32}, "against 4H-SiC": {"in the gap": ["HSE06", "HISS", "TASK", "r²SCAN"]}, "in_HSE06": {"both_charges_can_be_the_lowest": false, "note": "The two charges differ in their bonds, so the distortion and any relaxation energy include that rebonding, which may have a barrier.", "from the edges of 4H-SiC, eV": {"over_valence": 2.68, "under_conduction": 0.46}, "from the edges of amorphous SiO₂, eV": {"over_valence": 5.06, "under_conduction": 2.41}, "at the fixed atoms of charge −1": {"vertical_level_eV": 3.53, "relaxation_energy_eV": 0.85}, "at the fixed atoms of charge −2": {"vertical_level_eV": 2.15, "relaxation_energy_eV": 0.53}, "eV in a cell of twice the area": 2.71}}], "U = E(q+1) + E(q−1) − 2E(q), in eV, by q": {"+1": {"HSE06": 0.06, "HISS": 0.08, "TASK": 0.04, "r²SCAN": 0.2}, "0": {"HSE06": 1.19, "HISS": 1.22, "TASK": 1.27, "r²SCAN": 1.0}, "−1": {"HSE06": -0.14, "HISS": -0.18, "TASK": -0.28, "r²SCAN": -0.03}}, "charge_states": [{"charge": "+2", "formation_energy_eV": {"HSE06": 1.59, "HISS": 1.39, "r²SCAN": 2.34}, "in_HSE06": {"net_spin_moment_mu_B": 0, "atoms": [{"atom": "Si91", "bonds_angstrom": {"C110": 1.849, "C78": 1.852, "C92": 1.857}, "bond_angles_degrees": [112.2, 112.8, 113.4], "iao_charge": 0.88, "iao_charge_in_the_clean_stack": 1.05}, {"atom": "Si71", "bonds_angstrom": {"C58": 1.846, "C70": 1.85, "C72": 1.853}, "bond_angles_degrees": [112.8, 113.5, 113.5], "iao_charge": 0.9, "iao_charge_in_the_clean_stack": 1.05}, {"atom": "Si89", "bonds_angstrom": {"C100": 1.827, "C68": 1.83, "C82": 1.836}, "bond_angles_degrees": [114.0, 114.0, 115.3], "iao_charge": 0.97, "iao_charge_in_the_clean_stack": 1.07}, {"atom": "Si103", "bonds_angstrom": {"C122": 1.842, "C102": 1.844, "C104": 1.851}, "bond_angles_degrees": [113.0, 113.0, 114.2], "iao_charge": 0.91, "iao_charge_in_the_clean_stack": 1.05}], "distances_across_the_defect_angstrom": {"Si91–Si71": 3.26, "Si91–Si103": 3.28, "Si71–Si103": 3.29, "Si91–Si89": 3.3, "Si71–Si89": 3.33, "Si89–Si103": 3.34}, "largest_move_of_a_host_atom_angstrom": {"within 5 Å": 0.17, "beyond": 0.03}, "localised_orbitals": [{"eV": 2.0, "spin": "both", "filling": 0.0, "share_on_the_near_atoms": 0.72, "largest_shares": {"Si91": 0.2, "Si103": 0.12, "Si89": 0.11, "Si71": 0.05}}, {"eV": 2.03, "spin": "both", "filling": 0.0, "share_on_the_near_atoms": 0.73, "largest_shares": {"Si89": 0.18, "Si103": 0.14, "Si71": 0.11, "Si91": 0.05}}, {"eV": 2.06, "spin": "both", "filling": 0.0, "share_on_the_near_atoms": 0.73, "largest_shares": {"Si71": 0.21, "Si91": 0.11, "Si103": 0.1, "Si89": 0.07}}], "included_correction_for_periodic_images_eV": 0.3, "near_atoms_angstrom": {"Si91": [1.88, 0.67, -0.01], "Si71": [-0.94, 0.67, -1.64], "Si103": [-0.96, 0.67, 1.65], "Si89": [0.02, -2.06, 0.0], "C70": [-2.65, -0.01, -1.51], "C110": [2.64, -0.01, 1.54], "C122": [0.0, -0.02, 3.06], "C82": [-1.77, -2.5, 0.02], "C58": [0.02, -0.01, -3.07], "C78": [2.65, -0.01, -1.55], "C100": [0.91, -2.51, 1.53], "C104": [-0.9, 2.52, 1.52], "C68": [0.91, -2.51, -1.54], "C92": [1.77, 2.52, 0.01], "C102": [-2.67, 0.0, 1.54], "C72": [-0.89, 2.52, -1.54], "Si85": [0.0, 3.15, 0.0]}}, "change of HSE06's formation energy in a cell of twice the area, eV": 0.01}, {"charge": "+1", "formation_energy_eV": {"HSE06": 3.16, "HISS": 3.31, "r²SCAN": 3.48}, "in_HSE06": {"net_spin_moment_mu_B": 1, "atoms": [{"atom": "Si91", "bonds_angstrom": {"C78": 1.861, "C92": 1.864, "C110": 1.903}, "bond_angles_degrees": [109.0, 109.1, 114.1], "iao_charge": 0.81, "iao_charge_in_the_clean_stack": 1.05}, {"atom": "Si71", "bonds_angstrom": {"C58": 1.86, "C72": 1.862, "C70": 1.906}, "bond_angles_degrees": [109.1, 109.7, 113.7], "iao_charge": 0.81, "iao_charge_in_the_clean_stack": 1.05}, {"atom": "Si89", "bonds_angstrom": {"C100": 1.843, "C82": 1.85, "C68": 1.892}, "bond_angles_degrees": [109.1, 110.8, 113.9], "iao_charge": 0.85, "iao_charge_in_the_clean_stack": 1.07}, {"atom": "Si103", "bonds_angstrom": {"C102": 1.855, "C122": 1.856, "C104": 1.911}, "bond_angles_degrees": [109.1, 110.2, 113.3], "iao_charge": 0.81, "iao_charge_in_the_clean_stack": 1.05}], "distances_across_the_defect_angstrom": {"Si91–Si71": 3.01, "Si89–Si103": 3.04, "Si71–Si103": 3.2, "Si91–Si103": 3.21, "Si91–Si89": 3.21, "Si71–Si89": 3.23}, "largest_move_of_a_host_atom_angstrom": {"within 5 Å": 0.12, "beyond": 0.04}, "hirshfeld_spins": {"Si89": 0.14, "Si91": 0.14, "Si103": 0.14, "Si71": 0.13}, "hyperfine_couplings_MHz": [{"atom": "Si91", "isotope": "Si-29", "isotropic": -122.4, "principal_values": [-157.1, -106.1, -104.0]}, {"atom": "Si89", "isotope": "Si-29", "isotropic": -118.4, "principal_values": [-155.2, -101.1, -98.9]}, {"atom": "Si103", "isotope": "Si-29", "isotropic": -108.0, "principal_values": [-142.0, -91.9, -89.9]}, {"atom": "Si71", "isotope": "Si-29", "isotropic": -104.9, "principal_values": [-135.9, -90.5, -88.4]}], "localised_orbitals": [{"eV": 1.03, "spin": "up", "filling": 1.0, "share_on_the_near_atoms": 0.78, "largest_shares": {"Si89": 0.13, "Si91": 0.13, "Si103": 0.12, "Si71": 0.12}}, {"eV": 2.21, "spin": "down", "filling": 0.0, "share_on_the_near_atoms": 0.75, "largest_shares": {"Si103": 0.13, "Si89": 0.13, "Si91": 0.13, "Si71": 0.12}}, {"eV": 2.47, "spin": "up", "filling": 0.0, "share_on_the_near_atoms": 0.73, "largest_shares": {"Si103": 0.17, "Si89": 0.17, "Si91": 0.08, "Si71": 0.07}}, {"eV": 2.51, "spin": "up", "filling": 0.0, "share_on_the_near_atoms": 0.72, "largest_shares": {"Si71": 0.18, "Si91": 0.16, "Si103": 0.07, "Si89": 0.07}}], "included_correction_for_periodic_images_eV": 0.08, "near_atoms_angstrom": {"Si91": [1.79, 0.69, -0.09], "Si71": [-0.82, 0.69, -1.6], "Si103": [-0.94, 0.54, 1.6], "Si89": [-0.04, -1.95, 0.09], "C110": [2.59, 0.0, 1.49], "C70": [-2.59, 0.01, -1.49], "C104": [-0.89, 2.45, 1.49], "C68": [0.88, -2.46, -1.49], "C122": [-0.01, -0.05, 3.09], "C58": [0.03, 0.01, -3.1], "C82": [-1.8, -2.53, 0.04], "C92": [1.78, 2.55, 0.0], "C100": [0.9, -2.54, 1.55], "C78": [2.68, 0.01, -1.58], "C72": [-0.88, 2.55, -1.56], "C102": [-2.71, -0.02, 1.56], "Si85": [0.0, 3.15, -0.01]}}, "change of HSE06's formation energy in a cell of twice the area, eV": 0.01, "higher_forms_without_the_electronic_search": {"r²SCAN": [{"eV_higher": 0.04, "net_spin_moment_mu_B": 1}]}}, {"charge": "0", "formation_energy_eV": {"HSE06": 4.78, "HISS": 5.3, "r²SCAN": 4.82}, "in_HSE06": {"net_spin_moment_mu_B": 0, "atoms": [{"atom": "Si91", "bonds_angstrom": {"C78": 1.874, "C92": 1.874, "C110": 1.978}, "bond_angles_degrees": [104.9, 105.1, 113.8], "iao_charge": 0.73, "iao_charge_in_the_clean_stack": 1.05}, {"atom": "Si71", "bonds_angstrom": {"C58": 1.874, "C72": 1.874, "C70": 1.984}, "bond_angles_degrees": [104.9, 105.5, 113.3], "iao_charge": 0.73, "iao_charge_in_the_clean_stack": 1.05}, {"atom": "Si89", "bonds_angstrom": {"C100": 1.859, "C82": 1.864, "C68": 1.976}, "bond_angles_degrees": [104.2, 106.0, 113.3], "iao_charge": 0.75, "iao_charge_in_the_clean_stack": 1.07}, {"atom": "Si103", "bonds_angstrom": {"C102": 1.87, "C122": 1.87, "C104": 1.999}, "bond_angles_degrees": [104.4, 105.7, 113.0], "iao_charge": 0.72, "iao_charge_in_the_clean_stack": 1.05}], "distances_across_the_defect_angstrom": {"Si89–Si103": 2.72, "Si91–Si71": 2.73, "Si71–Si103": 3.13, "Si91–Si89": 3.14, "Si91–Si103": 3.15, "Si71–Si89": 3.15}, "largest_move_of_a_host_atom_angstrom": {"within 5 Å": 0.25, "beyond": 0.08}, "localised_orbitals": [{"eV": 1.04, "spin": "both", "filling": 1.0, "share_on_the_near_atoms": 0.79, "largest_shares": {"Si89": 0.12, "Si103": 0.12, "Si91": 0.12, "Si71": 0.12}}, {"eV": 3.22, "spin": "both", "filling": 0.0, "share_on_the_near_atoms": 0.64, "largest_shares": {"Si91": 0.1, "Si71": 0.1, "Si89": 0.1, "Si103": 0.1}}, {"eV": 3.25, "spin": "both", "filling": 0.0, "share_on_the_near_atoms": 0.66, "largest_shares": {"Si71": 0.12, "Si91": 0.11, "Si89": 0.1, "Si103": 0.1}}], "included_correction_for_periodic_images_eV": 0.0, "near_atoms_angstrom": {"Si103": [-0.92, 0.38, 1.55], "Si71": [-0.68, 0.72, -1.55], "Si91": [1.69, 0.71, -0.19], "Si89": [-0.11, -1.84, 0.19], "C110": [2.54, 0.0, 1.45], "C68": [0.85, -2.4, -1.44], "C70": [-2.53, 0.02, -1.47], "C104": [-0.88, 2.38, 1.47], "C122": [-0.03, -0.07, 3.13], "C58": [0.05, 0.03, -3.13], "C92": [1.79, 2.58, -0.02], "C82": [-1.82, -2.56, 0.06], "C100": [0.89, -2.57, 1.58], "C78": [2.71, 0.03, -1.6], "Si85": [0.0, 3.15, -0.02], "C72": [-0.87, 2.59, -1.58], "C102": [-2.74, -0.05, 1.58]}}, "change of HSE06's formation energy in a cell of twice the area, eV": 0.03, "higher_forms_without_the_electronic_search": {"r²SCAN": [{"eV_higher": 0.08, "net_spin_moment_mu_B": 0}]}}, {"charge": "−1", "formation_energy_eV": {"HSE06": 7.6, "HISS": 8.52, "r²SCAN": 7.16}, "in_HSE06": {"net_spin_moment_mu_B": 1, "atoms": [{"atom": "Si91", "bonds_angstrom": {"C92": 1.893, "C78": 1.898, "C110": 1.991, "Si71": 2.534}, "bond_angles_degrees": [98.5, 98.6, 102.7, 103.1, 113.5, 140.2], "iao_charge": 0.7, "iao_charge_in_the_clean_stack": 1.05}, {"atom": "Si71", "bonds_angstrom": {"C58": 1.931, "C72": 1.931, "C70": 2.03, "Si91": 2.534}, "bond_angles_degrees": [96.9, 97.2, 99.8, 101.3, 107.5, 150.0], "iao_charge": 0.72, "iao_charge_in_the_clean_stack": 1.05}, {"atom": "Si89", "bonds_angstrom": {"C82": 1.884, "C100": 1.897, "C68": 1.948}, "bond_angles_degrees": [104.7, 108.4, 109.4], "iao_charge": 0.61, "iao_charge_in_the_clean_stack": 1.07}, {"atom": "Si103", "bonds_angstrom": {"C102": 1.888, "C122": 1.907, "C104": 1.957}, "bond_angles_degrees": [106.5, 107.9, 108.7], "iao_charge": 0.56, "iao_charge_in_the_clean_stack": 1.05}], "distances_across_the_defect_angstrom": {"Si91–Si71": 2.53, "Si71–Si89": 2.89, "Si71–Si103": 2.91, "Si89–Si103": 2.93, "Si91–Si89": 3.07, "Si91–Si103": 3.1}, "new_bonds_angstrom": {"Si71–Si91": 2.53}, "largest_move_of_a_host_atom_angstrom": {"within 5 Å": 0.32, "beyond": 0.09}, "hirshfeld_spins": {"Si89": 0.2, "Si103": 0.19, "Si71": 0.1, "Si91": 0.06}, "hyperfine_couplings_MHz": [{"atom": "Si89", "isotope": "Si-29", "isotropic": -320.9, "principal_values": [-377.1, -295.7, -290.0]}, {"atom": "Si103", "isotope": "Si-29", "isotropic": -313.4, "principal_values": [-367.3, -288.9, -283.9]}, {"atom": "C68", "isotope": "C-13", "isotropic": 56.6, "principal_values": [50.7, 51.0, 68.1]}, {"atom": "C104", "isotope": "C-13", "isotropic": 46.7, "principal_values": [41.4, 42.1, 56.4]}], "localised_orbitals": [{"eV": 1.74, "spin": "up", "filling": 1.0, "share_on_the_near_atoms": 0.8, "largest_shares": {"Si91": 0.14, "Si103": 0.13, "Si89": 0.12, "Si71": 0.11}}, {"eV": 1.92, "spin": "down", "filling": 1.0, "share_on_the_near_atoms": 0.8, "largest_shares": {"Si103": 0.14, "Si89": 0.13, "Si91": 0.13, "Si71": 0.1}}, {"eV": 2.28, "spin": "up", "filling": 1.0, "share_on_the_near_atoms": 0.78, "largest_shares": {"Si89": 0.19, "Si103": 0.18, "Si71": 0.09, "C68": 0.07}}, {"eV": 3.47, "spin": "down", "filling": 0.0, "share_on_the_near_atoms": 0.67, "largest_shares": {"Si89": 0.16, "Si103": 0.15, "Si71": 0.08, "C68": 0.05}}, {"eV": 3.67, "spin": "up", "filling": 0.0, "share_on_the_near_atoms": 0.62, "largest_shares": {"Si71": 0.15, "Si91": 0.11, "Si89": 0.07, "C70": 0.06}}, {"eV": 3.82, "spin": "down", "filling": 0.0, "share_on_the_near_atoms": 0.53, "largest_shares": {"Si71": 0.13, "Si91": 0.1, "Si89": 0.06, "C70": 0.05}}], "included_correction_for_periodic_images_eV": 0.07, "near_atoms_angstrom": {"Si71": [-0.6, 0.62, -1.39], "Si91": [1.64, 0.7, -0.21], "Si89": [-0.07, -1.84, 0.04], "Si103": [-0.94, 0.54, 1.5], "C110": [2.53, 0.01, 1.44], "C70": [-2.53, 0.0, -1.45], "C104": [-0.92, 2.5, 1.52], "C68": [0.9, -2.51, -1.51], "C72": [-0.86, 2.52, -1.53], "C100": [0.87, -2.53, 1.53], "C58": [0.06, -0.01, -3.09], "C122": [-0.05, -0.02, 3.09], "C92": [1.79, 2.57, 0.0], "C82": [-1.81, -2.56, 0.05], "Si85": [-0.01, 3.15, 0.0], "C78": [2.72, 0.0, -1.6], "C102": [-2.75, -0.01, 1.59]}}, "change of HSE06's formation energy in a cell of twice the area, eV": 0.0, "higher_forms_without_the_electronic_search": {"r²SCAN": [{"eV_higher": 0.04, "net_spin_moment_mu_B": 1, "new_bonds_angstrom": {"Si71–Si103": 2.54}}]}}, {"charge": "−2", "formation_energy_eV": {"HSE06": 10.27, "HISS": 11.56, "r²SCAN": 9.49}, "in_HSE06": {"net_spin_moment_mu_B": 0, "atoms": [{"atom": "Si91", "bonds_angstrom": {"C92": 1.906, "C78": 1.91, "C110": 1.959, "Si71": 2.465}, "bond_angles_degrees": [101.4, 101.5, 103.8, 104.7, 114.0, 131.7], "iao_charge": 0.6, "iao_charge_in_the_clean_stack": 1.05}, {"atom": "Si71", "bonds_angstrom": {"C70": 2.114, "C72": 2.127, "C58": 2.153, "Si89": 2.454, "Si91": 2.465, "Si103": 2.477}, "iao_charge": 0.52, "iao_charge_in_the_clean_stack": 1.05}, {"atom": "Si89", "bonds_angstrom": {"C82": 1.898, "C68": 1.899, "C100": 1.948, "Si71": 2.454}, "bond_angles_degrees": [101.1, 101.7, 103.9, 103.9, 114.3, 132.4], "iao_charge": 0.63, "iao_charge_in_the_clean_stack": 1.07}, {"atom": "Si103", "bonds_angstrom": {"C102": 1.898, "C104": 1.905, "C122": 1.959, "Si71": 2.477}, "bond_angles_degrees": [101.0, 102.1, 104.0, 105.1, 112.6, 132.0], "iao_charge": 0.59, "iao_charge_in_the_clean_stack": 1.05}], "distances_across_the_defect_angstrom": {"Si71–Si89": 2.45, "Si91–Si71": 2.47, "Si71–Si103": 2.48, "Si91–Si89": 3.1, "Si89–Si103": 3.12, "Si91–Si103": 3.12}, "new_bonds_angstrom": {"Si71–Si89": 2.45, "Si71–Si91": 2.47, "Si71–Si103": 2.48}, "largest_move_of_a_host_atom_angstrom": {"within 5 Å": 0.65, "beyond": 0.1}, "localised_orbitals": [{"eV": 2.24, "spin": "both", "filling": 1.0, "share_on_the_near_atoms": 0.79, "largest_shares": {"Si103": 0.2, "Si71": 0.13, "Si89": 0.11, "C58": 0.09}}, {"eV": 2.3, "spin": "both", "filling": 1.0, "share_on_the_near_atoms": 0.79, "largest_shares": {"Si91": 0.19, "Si71": 0.13, "Si89": 0.11, "C70": 0.08}}], "included_correction_for_periodic_images_eV": 0.28, "near_atoms_angstrom": {"Si71": [-0.59, 0.39, -1.02], "Si91": [1.7, 0.69, -0.16], "Si89": [-0.08, -1.85, -0.15], "Si103": [-1.0, 0.7, 1.41], "C110": [2.58, 0.03, 1.47], "C100": [0.85, -2.45, 1.45], "C72": [-0.85, 2.45, -1.47], "C70": [-2.61, -0.04, -1.45], "C122": [-0.06, 0.03, 2.99], "C58": [0.06, -0.06, -3.02], "C82": [-1.82, -2.57, 0.03], "C92": [1.8, 2.59, 0.01], "Si85": [0.0, 3.16, 0.01], "C104": [-0.94, 2.59, 1.55], "C68": [0.94, -2.59, -1.57], "C78": [2.74, -0.02, -1.59], "C102": [-2.76, 0.01, 1.6]}}, "change of HSE06's formation energy in a cell of twice the area, eV": 0.03, "higher_forms_without_the_electronic_search": {"HSE06": [{"eV_higher": 0.59, "net_spin_moment_mu_B": 2}], "r²SCAN": [{"eV_higher": 0.1, "net_spin_moment_mu_B": 0, "new_bonds_angstrom": {"Si71–Si91": 2.48, "Si89–Si91": 2.44, "Si91–Si103": 2.49}}, {"eV_higher": 0.22, "net_spin_moment_mu_B": 0, "new_bonds_angstrom": {"Si71–Si89": 2.49, "Si89–Si91": 2.47, "Si89–Si103": 2.48}}, {"eV_higher": 0.43, "net_spin_moment_mu_B": 2}]}}], "to_add_to_HSE06's_formation_energies_eV": {"with C from 4H-SiC that is in equilibrium with the element Si": -0.55}, "charges_tried_and_not_held": {"r²SCAN": {"+4": "a hole lay in the stack's own filled states, wholly or in part", "+3": "a hole lay in the stack's own filled states, wholly or in part"}}, "agreement_of_the_functionals": {"formation_energies_of_one_sign": "5 of 5"}, "run_times": ["r²SCAN relaxation in our DFT code, 69 runs (246 to 247 atoms): 31 to 1,736 s each on 16 vCPUs (AMD EPYC, AMD EPYC 9755, Intel Xeon, Intel Xeon 6975P-C, Intel Xeon Platinum 8375C, Intel Xeon Platinum 8488C).", "search of the defect's forms with the learned potential PET-MAD, 2 runs (246 atoms): 313 to 544 s each on 16 vCPUs (AMD EPYC, Intel Xeon).", "r²SCAN single point with a search for lower states in our DFT code, 6 runs (246 to 247 atoms): 78 to 320 s each on 16 vCPUs (AMD EPYC, Intel Xeon, Intel Xeon 6975P-C).", "r²SCAN rough single points on the proposed forms in our DFT code, 8 runs (246 atoms): 78 to 245 s each on 16 vCPUs (AMD EPYC, Intel Xeon, Intel Xeon 6975P-C, Intel Xeon Platinum 8488C).", "relaxations with a learned potential, and not DFT, 10 runs (246 atoms): 6 to 12 s each on one shared H100.", "HSE06 relaxation in our DFT code, 8 runs (246 to 247 atoms): 183 to 1,083 s each on 16 vCPUs (AMD EPYC, AMD EPYC 9755, Intel Xeon, Intel Xeon 6975P-C).", "HSE06 single point with a search for lower states in our DFT code (247 atoms): 29 s on one H200.", "HSE06 single point with a search for lower states in our DFT code, 13 runs (246 atoms): 666 to 16,143 s each on 16 vCPUs (AMD EPYC, Intel Xeon, Intel Xeon 6975P-C).", "HISS single point with a search for lower states in our DFT code, 5 runs (246 atoms): 845 to 2,371 s each on 16 vCPUs (AMD EPYC, Intel Xeon).", "HISS single point with a search for lower states in our DFT code (247 atoms): 47 s on one H200.", "TASK single point with a search for lower states in our DFT code, 6 runs (246 to 247 atoms): 69 to 344 s each on 16 vCPUs (AMD EPYC, Intel Xeon).", "HSE06 relaxation in our DFT code, 4 runs (493 to 494 atoms): 472 to 749 s each on 32 vCPUs (AMD EPYC).", "HSE06 relaxation in our DFT code, 2 runs (493 atoms): 39 to 71 s each on one H100."]}